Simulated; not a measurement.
{"formula": "Ti8V2Co", "space_group": "C2/m", "property": "magnetic ground state among collinear orders", "method": {"name": "r²SCAN", "program": "dft", "known_error": "On metals of V to Ni other than oxides and halides in our tests, it told rightly whether a magnet has a net moment or is an antiferromagnet in 82 of 96, made strong magnets' net moments 14% too large on average, and gave moments to 13 of 22 that have no magnetic order. Its competing phases and elements may have used any of our builds. Put on one zero, their energies agreed within 0.13 meV per atom in nine of ten, but about one magnetic run in fifty ended in another state."}, "notes": ["The moments are spins alone, and a site's is that within a sphere whose radius is about 0.4 of its atom's shortest bond.", "A label such as Ti1 counts that element's sites, in the structure's order.", "r²SCAN puts the magnetic metals Cr, Fe and Co too low in energy beside many of their compounds, so one that has been made can seem unstable, most of all where that element is among its competing phases.", "Plain r²SCAN's moments in the antiferromagnetic metals that we tested were about right where the measured ones are large, but 1 to 2 μB too high where those are about 2 μB or less. Plain r²SCAN also gives moments, small or large, to many metals that have no magnetic order."], "caution": "Some of these results are doubtful; see the notes after them.", "structure": {"cell": {"a": 14.872, "b": 4.46, "c": 5.291, "beta": 90.96}, "sites": [["Ti", "4i", 0.0837, 0, 0.4142], ["Ti", "4i", 0.1705, 0, 0.9021], ["Ti", "4i", 0.3526, 0, 0.7906], ["Ti", "4i", 0.4549, 0, 0.2663], ["V", "4i", 0.2694, 0, 0.3498], ["Co", "2a", 0, 0, 0]], "relaxed_in": "r²SCAN", "starting_structure": "a calculated one from the Alexandria database"}, "values": {"magnetic_order": "antiferromagnetic", "kind_of_order_is_decided_in_this_method": true, "net_moment_μB_per_formula_unit": 0.0, "site_moments_μB": {"Ti1": [0.16, -0.16], "Ti2": [0.23, -0.23], "Ti3": [0.81, -0.81], "Ti4": [0.48, -0.48], "V": [1.78, -1.78], "Co": [0.93, -0.93]}, "list_of_orders": [{"order": "the ground state's order (spins opposed in none of the Ti3–V pairs at 2.67 Å, all of the V–V pairs at 2.78 Å, all of the Ti3–V pairs at 3.20 Å, all of the Co–Ti3 pairs at 3.28 Å and none of the Co–V pairs at 4.38 Å)", "energy_meV_per_magnetic_atom": -102}, {"order": "spins opposed in none of the Ti3–V pairs at 2.67 Å, all of the V–V pairs at 2.78 Å, none of the Ti3–V pairs at 3.20 Å, all of the Co–Ti3 pairs at 3.28 Å and none of the Co–V pairs at 4.38 Å", "energy_meV_per_magnetic_atom": -52}, {"order": "spins opposed in none of the Ti3–V pairs at 2.67 Å, all of the V–V pairs at 2.78 Å, none of the Ti3–V pairs at 3.20 Å, half of the Co–Ti3 pairs at 3.28 Å and half of the Co–V pairs at 4.38 Å (0.7 μB on Co)", "energy_meV_per_magnetic_atom": -47}, {"order": "spins opposed in all of the Ti3–V pairs at 2.67 Å, none of the V–V pairs at 2.78 Å, all of the Ti3–V pairs at 3.20 Å, all of the Co–Ti3 pairs at 3.28 Å and none of the Co–V pairs at 4.38 Å", "energy_meV_per_magnetic_atom": 0}]}, "ground_state": {"method": "r²SCAN", "program": "dft", "energy_above_hull_meV_per_atom": 41}, "notes_on_the_results": {"notes": ["By their coarse meshes of k-points, the list's energies can be several meV off.", "Spins are opposed in all of the V–V pairs at 2.80 Å. The spins form (001) layers 1.6 to 1.9 Å apart, three up and three down.", "This is the lowest state found from 29 collinear starts. The list's distances and energies, per V or Co atom, are from rougher runs with fewer k-points, on the structure relaxed from parallel spins. With the two compared states relaxed and with the full k-points, this state lies 114 meV per V or Co atom below the state that parallel spins led to. Some spins of a parallel start turned over by themselves, so there is no relaxed parallel state to compare with. The list leaves out further states, from +5.7 up."]}}